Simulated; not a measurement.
{"material": "amorphous Ti₅₅N₁₉Zr₁₄Y₁₂", "family": "amorphous metals", "design": {"base": "Ti", "second": "N", "second_percent": 19, "third": "Y", "third_percent": 12, "fourth": "Zr", "fourth_percent": 14}, "nominal_atomic_percent": {"N": 19.0, "Ti": 55.0, "Y": 12.0, "Zr": 14.0}, "method": "One cell of this glass, which learned potentials quenched from the melt and DFT then relaxed. One cell's values scatter about the glass's. Where there is nitrogen, springs keep its atoms from pairing while a cell is hot, so a real melt might lose that nitrogen as gas. So fast a quench leaves more disorder than a real glass has, and the composition may really crystallise or unmix. VASP then calculated the cells in r²SCAN at one k-point, without spin. A cell counts as relaxed if no force is over 0.15 eV/Å. For the moduli, our DFT code relaxed the atoms of this cell further, to a tolerance of 0.01 eV/Å, in r²SCAN at one k-point, at VASP's volume and with spin treated as in VASP. No atom moved by more than 0.02 Å. Our DFT code then relaxed the atoms again under each of six strains, at ±1%. A cell gives no moduli if an atom then moves by over 0.15 Å. One k-point is coarse for a metal, so a finer mesh could move the moduli either way. The moduli are Voigt's averages, an upper bound. Neighbours are counted within the mean of their solid-angle shells (but within 0.4 Å of the sum of their covalent radii for a pair with N), and their means are over the atoms. The mean bond length averages each kind of bond's median. The formation energy is from the elements' crystals and molecules, whose runs had their own cutoff and k-meshes, with no correction.", "check_against_measurements": {"summary": "Against measurements on amorphous metals, this method's mean error, and its root-mean-square error in a change, were: density 3% high and 9% (31 cases); Young's modulus 9% low and 17% (58 cases, and 2 with no value). Over amorphous materials of all sorts, they were 1% high and 2% for 50 bond lengths, and 1% high and 13% for 53 coordination numbers. No formation energy or thermal conductivity was compared. Magnetisations were compared almost only for alloys rich in Fe, Co and Ni. The spins start parallel, so a dilute alloy can keep a moment here and really be no ferromagnet, as Co₄₅Y₅₅ did, with 0.12 T. Moduli for which DFT relaxed the atoms under strain, as here, weren't compared with measurements. In those that were, a learned potential proposed how the atoms shift, which relaxes them less fully, and so gives stiffer values. So this record's method is probably further below measured moduli, on average, than that comparison shows.", "properties": {"density": {"bar": "missed, with an error in a change of 9%, against a bar of 5.5% and 80% for predicting no change", "least_change_taken_as_resolved": "10%"}, "Young's modulus": {"bar": "unchecked", "least_change_taken_as_resolved": "22%"}}}, "atoms_in_the_cell": {"N": 20, "Ti": 56, "Y": 12, "Zr": 14}, "density_g_per_cm3": 4.995, "youngs_modulus_gpa": 95.202, "mean_coordination": 11.118, "mean_bond_length_angstrom": 2.862, "formation_energy_ev_per_atom": -0.598, "bulk_modulus_gpa": 95.845, "shear_modulus_gpa": 35.671, "failures": [], "structure_from_the_learned_potential": {"cubic_cell_side_angstrom": 12.1, "positions_angstrom": {"N": [[6.917, 11.428, 0.301], [1.457, 8.109, 6.894], [7.658, 8.915, 1.225], [4.93, 10.298, 10.621], [6.29, 2.329, 8.512], [0.114, 8.636, 10.939], [1.154, 2.368, 3.982], [12.098, 10.461, 6.714], [9.499, 8.551, 7.541], [10.841, 12.071, 3.125], [9.074, 0.904, 8.39], [3.277, 3.034, 6.154], [8.593, 7.103, 10.011], [5.878, 4.295, 1.301], [4.855, 7.701, 9.061], [3.322, 6.585, 11.577], [0.896, 4.2, 1.564], [12.036, 6.987, 4.33], [2.382, 8.9, 3.934], [8.71, 3.709, 7.059]], "Ti": [[11.331, 5.158, 0.663], [11.107, 1.555, 8.881], [6.706, 3.243, 2.921], [9.03, 11.207, 3.469], [8.259, 2.799, 8.926], [4.799, 3.104, 4.783], [11.926, 2.082, 5.601], [11.295, 10.486, 1.858], [12.071, 0.131, 11.271], [7.351, 0.832, 1.489], [3.346, 8.217, 7.761], [8.77, 7.802, 12.047], [9.325, 1.81, 6.605], [1.102, 6.385, 7.912], [6.619, 9.614, 11.573], [2.325, 4.959, 0.3], [4.472, 2.184, 7.587], [7.188, 3.251, 0.047], [0.57, 0.785, 2.861], [5.701, 6.915, 7.354], [0.893, 5.833, 2.787], [6.718, 3.596, 6.809], [0.396, 2.536, 0.467], [2.377, 0.621, 0.764], [8.789, 10.561, 0.897], [1.313, 9.902, 0.097], [8.945, 4.055, 4.964], [9.837, 1.667, 3.906], [11.752, 3.482, 3.073], [10.339, 6.423, 3.129], [10.729, 9.954, 11.112], [4.439, 5.032, 2.686], [11.573, 11.203, 4.861], [7.553, 5.511, 1.669], [2.367, 2.955, 2.383], [9.002, 8.641, 2.846], [7.101, 0.541, 7.891], [1.764, 9.799, 5.748], [4.053, 4.965, 6.575], [4.083, 8.379, 10.79], [6.552, 7.038, 10.067], [0.886, 0.155, 7.276], [4.531, 1.031, 2.744], [5.844, 3.999, 9.653], [1.515, 7.234, 10.904], [2.506, 10.734, 3.052], [5.12, 5.711, 12.085], [8.442, 8.978, 9.291], [6.213, 7.635, 1.711], [10.228, 0.88, 1.351], [11.525, 7.871, 0.715], [9.257, 3.59, 1.994], [5.757, 9.623, 8.908], [4.526, 2.897, 0.617], [0.416, 8.672, 3.393], [2.073, 3.988, 4.809]], "Y": [[7.794, 9.181, 5.975], [4.459, 11.116, 6.562], [5.719, 0.787, 10.59], [3.08, 11.371, 9.642], [2.462, 2.433, 10.292], [6.777, 0.723, 4.882], [8.566, 6.223, 7.586], [3.053, 7.829, 1.684], [8.696, 0.045, 10.533], [0.797, 9.505, 8.791], [10.043, 10.988, 7.635], [4.685, 8.561, 4.589]], "Zr": [[10.151, 2.768, 11.279], [4.326, 10.857, 0.606], [1.539, 3.272, 7.513], [11.68, 5.149, 5.446], [10.669, 4.18, 8.009], [10.791, 7.418, 9.675], [6.559, 5.868, 4.593], [6.46, 10.335, 2.527], [2.558, 1.112, 5.113], [0.241, 4.732, 10.187], [2.114, 6.985, 5.112], [11.295, 8.269, 6.209], [3.629, 5.743, 9.448], [8.886, 5.154, 10.818]]}}, "structure_relaxed_by_dft": {"cubic_cell_side_angstrom": 12.081, "positions_angstrom": {"N": [[6.834, 11.426, 0.262], [1.45, 8.121, 6.939], [7.61, 8.913, 1.163], [4.858, 10.388, 10.56], [6.322, 2.3, 8.495], [0.077, 8.632, 10.964], [1.154, 2.368, 4.033], [12.027, 10.398, 6.707], [9.458, 8.494, 7.504], [10.798, 12.023, 3.128], [9.112, 0.844, 8.416], [3.312, 2.983, 6.146], [8.555, 7.067, 9.955], [5.874, 4.289, 1.205], [4.809, 7.752, 9.016], [3.287, 6.624, 11.578], [0.852, 4.226, 1.618], [11.975, 6.975, 4.41], [2.39, 8.897, 3.938], [8.77, 3.729, 7.09]], "Ti": [[11.274, 5.193, 0.702], [11.091, 1.462, 8.971], [6.683, 3.306, 2.84], [9.043, 11.104, 3.463], [8.264, 2.8, 8.97], [4.778, 3.061, 4.68], [11.927, 2.126, 5.614], [11.329, 10.546, 1.801], [0.06, 0.163, 11.422], [7.266, 0.819, 1.473], [3.319, 8.309, 7.737], [8.704, 7.801, 11.936], [9.425, 1.864, 6.686], [1.116, 6.391, 7.985], [6.552, 9.586, 11.536], [2.278, 4.966, 0.33], [4.554, 2.087, 7.497], [7.196, 3.257, 12.07], [0.505, 0.853, 2.889], [5.666, 6.878, 7.381], [0.887, 5.812, 2.867], [6.794, 3.498, 6.648], [0.419, 2.584, 0.513], [2.391, 0.715, 0.893], [8.723, 10.583, 0.907], [1.286, 9.866, 0.113], [9.051, 4.028, 4.939], [9.849, 1.593, 3.959], [11.657, 3.527, 3.158], [10.264, 6.261, 3.296], [10.699, 9.963, 11.127], [4.496, 5.113, 2.656], [11.625, 11.11, 4.791], [7.494, 5.513, 1.565], [2.358, 3.003, 2.466], [9.034, 8.588, 2.703], [7.157, 0.548, 7.908], [1.771, 9.799, 5.738], [4.2, 4.83, 6.632], [4.047, 8.429, 10.75], [6.5, 7.061, 10.038], [0.795, 0.099, 7.215], [4.477, 0.856, 2.867], [5.797, 4.164, 9.24], [1.459, 7.229, 10.955], [2.437, 10.696, 3.022], [5.07, 5.69, 12.014], [8.41, 8.94, 9.223], [6.198, 7.604, 1.714], [10.139, 0.905, 1.378], [11.407, 7.889, 0.75], [9.237, 3.583, 1.965], [5.743, 9.656, 8.854], [4.5, 2.869, 0.766], [0.374, 8.611, 3.393], [2.062, 3.975, 4.839]], "Y": [[7.79, 8.995, 5.874], [4.638, 11.086, 6.378], [5.712, 0.817, 10.555], [3.122, 11.439, 9.401], [2.55, 2.499, 10.349], [6.935, 0.846, 4.844], [8.513, 6.154, 7.535], [3.027, 7.828, 1.669], [8.671, 12.067, 10.52], [0.73, 9.527, 8.821], [9.929, 10.952, 7.473], [4.672, 8.567, 4.567]], "Zr": [[10.12, 2.744, 11.284], [4.279, 10.912, 0.559], [1.623, 3.231, 7.554], [11.759, 5.13, 5.566], [10.669, 4.178, 8.117], [10.762, 7.392, 9.663], [6.654, 5.835, 4.505], [6.417, 10.293, 2.519], [2.546, 1.08, 5.146], [0.274, 4.69, 10.227], [2.149, 6.979, 5.144], [11.32, 8.211, 6.249], [3.576, 5.825, 9.412], [8.913, 5.133, 10.744]]}}, "run_times": ["tight r²SCAN relaxation in our DFT code, 6 runs (98 to 102 atoms): 49 to 222 s each on 16 vCPUs (AMD EPYC, Intel Xeon).", "r²SCAN relaxations in our DFT code at a strain of each sign, 27 runs (98 to 102 atoms): 75 to 221 s each on 16 vCPUs (AMD EPYC, Intel Xeon)."]}